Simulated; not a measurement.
{"series": "O K edges: oxygen vacancies in amorphous Ga–Zn oxide (Ga:Zn = 1:1)", "what_changes": "the site", "about": "These values are gathered from the members' own records, and the series may have further members that aren't given here. A pair of members is compared in the methods that have both. The methods disagree on it if two put it in opposite orders, each by more than any stated margin, and it's otherwise too close to tell if one is within that margin. Signs are counted likewise. A percentage is null where the mean size is within the margin. Agreement between methods doesn't show that they're right.", "quantities": [{"quantity": "the edge of the most changed O within 4 Å at charge 0, in eV", "methods_and_checks": ["Plane-wave PAW DFT in VASP 6.6.1, with the potentials In_d, Ga_d_GW, Zn, O and H, at 450 eV, in a periodic amorphous cell of about 72 metal atoms, made self-consistent at the one k-point (¼, ¼, ¼). Each run begins with a rough one in PBEsol, which in a charged cell gives a BRMIX warning, as it starts from neutral atoms. Every run is a single point at a structure that r²SCAN relaxed in our DFT code, in a cell that a learned potential had quenched. A defect's structure is a minimum from a search about one site. It needn't be the lowest there, nor its charge the stable one. The cell has one defect for about 100 O, and a uniform background cancels any charge. Its O are matched to the perfect film's by the least movement, which also names any vacant site, and a distance from the defect is from the nearest of that site and its H. The O K edge is the absorption of X-rays by one O's 1s electron, in the dipole approximation, as the mean of three polarisations. The cell is made self-consistent, without spin, with a whole 1s electron or half of one taken from that O and from the cell, in the meta-GGA r²SCAN or LAK. With that density held, the empty levels are found at four special k-points. A line's energy is its level, plus the cost in total energy of the whole hole in the same functional, plus one constant for each method, which puts crystalline ZnO's highest peak at 537.6 eV, the median of seven published spectra, which span 1.1 eV. Lines are Gaussians, 1 eV wide at half height, and there are no vibrations or excitations of a second electron. Everything is for 528 to 548 eV. The edge is where the cross-section first reaches 0.25 Mb, the mean energy is weighted by it, and a peak is a maximum that stands out by 3% of the highest. An initial-state shift is the depth of r²SCAN's 1s level with no hole, less the mean in the perfect cell. For that, the levels of the half of the atoms that lie furthest from the defect are aligned with the perfect cell's. The O is the hydroxyl's, or at a vacancy the one within 4 Å whose level the vacancy changes most, up or down. It's compared with the O at the same site of the perfect film. A film's spectrum would be the mean over all its O. In, Ga and Zn count as bonded to O within 2.65, 2.35 and 2.5 Å, and to H within 2.45, 2.2 and 2.25, and H to O within 1.3. At three sites in r²SCAN with a whole hole, a 3×3×3 mesh in place of the four k-points changed the cross-section by 1% on average, and moved the edge and peaks by at most 0.1 eV, though a faint peak can come or go. No larger cell was tried, and no second code has repeated a spectrum. Six measured peaks of crystalline β-Ga₂O₃, In₂O₃ and Mg(OH)₂ were compared with our nearest ones. On the scale that we had fixed beforehand, from the highest peaks of ZnO and MgO, r²SCAN's with a whole hole were 1.0 eV off on average, or 30% of the peaks' spacing, which misses our bar of 15%. That matched different peaks of MgO, so after seeing the spectra we set the scale here on ZnO alone. On it the miss is 0.5 eV (15%) with a whole hole in either functional, which is no fresh test. Half a hole does as well on the oxides, but gives no separate first peak in the hydroxide. The heights weren't checked, and we found no measured spectrum of a film like these or of a defect."], "members": [{"r²SCAN, whole hole": 532.78, "r²SCAN, half a hole": 532.73, "LAK, whole hole": 532.73}, {"member": "cell 1, site 118, O 146 (Ga3)", "r²SCAN, whole hole": 532.96, "r²SCAN, half a hole": 532.85, "LAK, whole hole": 532.89}, {"r²SCAN, whole hole": 532.43, "r²SCAN, half a hole": 532.29, "LAK, whole hole": 532.35}, {"member": "cell 1, site 151, O 106 (Zn3)", "r²SCAN, whole hole": 531.3, "r²SCAN, half a hole": 531.06, "LAK, whole hole": 531.15}, {"member": "cell 2, site 102, O 139 (Ga3)", "r²SCAN, whole hole": 532.57, "r²SCAN, half a hole": 532.61, "LAK, whole hole": 532.51}, {"r²SCAN, whole hole": 532.66, "r²SCAN, half a hole": 532.47, "LAK, whole hole": 532.6}, {"member": "cell 2, site 155, O 139 (Ga2Zn)", "r²SCAN, whole hole": 532.2, "r²SCAN, half a hole": 532.12}, {"r²SCAN, whole hole": 531.78, "r²SCAN, half a hole": 531.54, "LAK, whole hole": 531.68}, {"r²SCAN, whole hole": 531.88, "r²SCAN, half a hole": 531.7, "LAK, whole hole": 531.81}, {"member": "cell 3, site 78, O 94 (GaZn2)", "r²SCAN, whole hole": 532.0, "r²SCAN, half a hole": 531.99, "LAK, whole hole": 531.92}, {"member": "cell 3, site 80, O 157 (GaZn3)", "r²SCAN, whole hole": 531.85, "r²SCAN, half a hole": 531.64, "LAK, whole hole": 531.75}, {"member": "cell 3, site 89, O 154 (Ga3)", "r²SCAN, whole hole": 532.68, "r²SCAN, half a hole": 532.6, "LAK, whole hole": 532.64}, {"member": "cell 4, site 106, O 103 (Ga2Zn2)", "r²SCAN, whole hole": 532.59, "r²SCAN, half a hole": 532.68, "LAK, whole hole": 532.56}, {"member": "cell 4, site 148, O 91 (Ga2Zn)", "r²SCAN, whole hole": 532.24, "r²SCAN, half a hole": 532.05, "LAK, whole hole": 532.17}, {"member": "cell 4, site 72, O 130 (Ga2Zn)", "r²SCAN, whole hole": 532.25, "r²SCAN, half a hole": 532.28, "LAK, whole hole": 532.21}, {"member": "cell 4, site 82, O 148 (Ga2Zn)", "r²SCAN, whole hole": 532.57, "r²SCAN, half a hole": 532.48, "LAK, whole hole": 532.46}, {"member": "cell 5, site 101, O 93 (GaZn3)", "note": "Its form leaves a lasting rearrangement of the film.", "r²SCAN, whole hole": 532.51, "r²SCAN, half a hole": 532.47, "LAK, whole hole": 532.4}, {"member": "cell 5, site 148, O 133 (GaZn3)", "note": "Its form leaves a lasting rearrangement of the film.", "r²SCAN, whole hole": 532.67, "r²SCAN, half a hole": 532.66, "LAK, whole hole": 532.54}, {"member": "cell 5, site 79, O 93 (Ga2Zn2)", "r²SCAN, whole hole": 532.34, "r²SCAN, half a hole": 532.23, "LAK, whole hole": 532.24}, {"member": "cell 5, site 85, O 138 (Ga2Zn)", "r²SCAN, whole hole": 532.72, "r²SCAN, half a hole": 532.75, "LAK, whole hole": 532.68}, {"member": "cell 6, site 107, O 84 (Ga2Zn)", "r²SCAN, whole hole": 531.64, "r²SCAN, half a hole": 531.65, "LAK, whole hole": 531.57}, {"member": "cell 6, site 135, O 91 (GaZn3)", "r²SCAN, whole hole": 532.12}, {"member": "cell 6, site 87, O 125 (GaZn2)", "r²SCAN, whole hole": 531.93, "r²SCAN, half a hole": 531.75, "LAK, whole hole": 531.82}, {"member": "cell 6, site 89, O 92 (Ga2Zn)", "r²SCAN, whole hole": 532.18, "LAK, whole hole": 532.11}, {"member": "cell 7, site 116, O 76 (GaZn2)", "r²SCAN, whole hole": 531.96, "r²SCAN, half a hole": 531.97, "LAK, whole hole": 531.83}, {"member": "cell 7, site 150, O 147 (GaZn2)", "r²SCAN, whole hole": 531.7, "r²SCAN, half a hole": 531.53, "LAK, whole hole": 531.61}, {"member": "cell 7, site 82, O 131 (Ga2Zn)", "r²SCAN, whole hole": 532.22, "r²SCAN, half a hole": 532.06, "LAK, whole hole": 532.12}, {"member": "cell 7, site 87, O 100 (Ga3)", "r²SCAN, whole hole": 532.7, "r²SCAN, half a hole": 532.49, "LAK, whole hole": 532.65}, {"member": "cell 8, site 138, O 157 (GaZn3)", "r²SCAN, whole hole": 531.87, "r²SCAN, half a hole": 531.84, "LAK, whole hole": 531.77}, {"member": "cell 8, site 152, O 103 (Ga2Zn2)", "r²SCAN, whole hole": 532.45, "r²SCAN, half a hole": 532.41, "LAK, whole hole": 532.3}, {"note": "Its form leaves a lasting rearrangement of the film.", "r²SCAN, whole hole": 532.32, "r²SCAN, half a hole": 532.17, "LAK, whole hole": 532.26}]}, {"quantity": "the mean energy of the most changed O within 4 Å at charge 0, in eV", "methods_and_checks": ["Plane-wave PAW DFT in VASP 6.6.1, with the potentials In_d, Ga_d_GW, Zn, O and H, at 450 eV, in a periodic amorphous cell of about 72 metal atoms, made self-consistent at the one k-point (¼, ¼, ¼). Each run begins with a rough one in PBEsol, which in a charged cell gives a BRMIX warning, as it starts from neutral atoms. Every run is a single point at a structure that r²SCAN relaxed in our DFT code, in a cell that a learned potential had quenched. A defect's structure is a minimum from a search about one site. It needn't be the lowest there, nor its charge the stable one. The cell has one defect for about 100 O, and a uniform background cancels any charge. Its O are matched to the perfect film's by the least movement, which also names any vacant site, and a distance from the defect is from the nearest of that site and its H. The O K edge is the absorption of X-rays by one O's 1s electron, in the dipole approximation, as the mean of three polarisations. The cell is made self-consistent, without spin, with a whole 1s electron or half of one taken from that O and from the cell, in the meta-GGA r²SCAN or LAK. With that density held, the empty levels are found at four special k-points. A line's energy is its level, plus the cost in total energy of the whole hole in the same functional, plus one constant for each method, which puts crystalline ZnO's highest peak at 537.6 eV, the median of seven published spectra, which span 1.1 eV. Lines are Gaussians, 1 eV wide at half height, and there are no vibrations or excitations of a second electron. Everything is for 528 to 548 eV. The edge is where the cross-section first reaches 0.25 Mb, the mean energy is weighted by it, and a peak is a maximum that stands out by 3% of the highest. An initial-state shift is the depth of r²SCAN's 1s level with no hole, less the mean in the perfect cell. For that, the levels of the half of the atoms that lie furthest from the defect are aligned with the perfect cell's. The O is the hydroxyl's, or at a vacancy the one within 4 Å whose level the vacancy changes most, up or down. It's compared with the O at the same site of the perfect film. A film's spectrum would be the mean over all its O. In, Ga and Zn count as bonded to O within 2.65, 2.35 and 2.5 Å, and to H within 2.45, 2.2 and 2.25, and H to O within 1.3. At three sites in r²SCAN with a whole hole, a 3×3×3 mesh in place of the four k-points changed the cross-section by 1% on average, and moved the edge and peaks by at most 0.1 eV, though a faint peak can come or go. No larger cell was tried, and no second code has repeated a spectrum. Six measured peaks of crystalline β-Ga₂O₃, In₂O₃ and Mg(OH)₂ were compared with our nearest ones. On the scale that we had fixed beforehand, from the highest peaks of ZnO and MgO, r²SCAN's with a whole hole were 1.0 eV off on average, or 30% of the peaks' spacing, which misses our bar of 15%. That matched different peaks of MgO, so after seeing the spectra we set the scale here on ZnO alone. On it the miss is 0.5 eV (15%) with a whole hole in either functional, which is no fresh test. Half a hole does as well on the oxides, but gives no separate first peak in the hydroxide. The heights weren't checked, and we found no measured spectrum of a film like these or of a defect."], "members": [{"r²SCAN, whole hole": 539.0, "r²SCAN, half a hole": 539.34, "LAK, whole hole": 538.99}, {"member": "cell 1, site 118, O 146 (Ga3)", "r²SCAN, whole hole": 539.02}, {"r²SCAN, whole hole": 538.86, "r²SCAN, half a hole": 539.15, "LAK, whole hole": 538.79}, {"member": "cell 1, site 151, O 106 (Zn3)", "r²SCAN, whole hole": 538.72, "r²SCAN, half a hole": 538.95, "LAK, whole hole": 538.61}, {"member": "cell 2, site 102, O 139 (Ga3)", "r²SCAN, whole hole": 538.76, "r²SCAN, half a hole": 539.09, "LAK, whole hole": 538.73}, {"r²SCAN, whole hole": 538.79, "r²SCAN, half a hole": 539.21, "LAK, whole hole": 538.76}, {"member": "cell 2, site 155, O 139 (Ga2Zn)", "r²SCAN, whole hole": 538.53, "r²SCAN, half a hole": 538.82, "LAK, whole hole": 538.51}, {"r²SCAN, half a hole": 539.15, "LAK, whole hole": 538.84}, {"r²SCAN, whole hole": 538.66, "r²SCAN, half a hole": 538.8, "LAK, whole hole": 538.62}, {"member": "cell 3, site 78, O 94 (GaZn2)", "r²SCAN, whole hole": 538.49, "LAK, whole hole": 538.4}, {"member": "cell 3, site 80, O 157 (GaZn3)", "r²SCAN, whole hole": 538.84, "r²SCAN, half a hole": 539.12, "LAK, whole hole": 538.83}, {"member": "cell 3, site 89, O 154 (Ga3)", "r²SCAN, whole hole": 538.68, "r²SCAN, half a hole": 539.1, "LAK, whole hole": 538.64}, {"member": "cell 4, site 106, O 103 (Ga2Zn2)", "r²SCAN, whole hole": 538.53, "r²SCAN, half a hole": 538.93, "LAK, whole hole": 538.51}, {"member": "cell 4, site 148, O 91 (Ga2Zn)", "r²SCAN, half a hole": 539.26, "LAK, whole hole": 538.82}, {"member": "cell 4, site 72, O 130 (Ga2Zn)", "r²SCAN, whole hole": 538.46, "r²SCAN, half a hole": 538.72, "LAK, whole hole": 538.43}, {"member": "cell 4, site 82, O 148 (Ga2Zn)", "r²SCAN, whole hole": 538.81, "LAK, whole hole": 538.78}, {"member": "cell 5, site 101, O 93 (GaZn3)", "note": "Its form leaves a lasting rearrangement of the film.", "r²SCAN, whole hole": 538.43, "r²SCAN, half a hole": 538.74, "LAK, whole hole": 538.37}, {"member": "cell 5, site 148, O 133 (GaZn3)", "note": "Its form leaves a lasting rearrangement of the film.", "r²SCAN, half a hole": 538.99, "LAK, whole hole": 538.51}, {"member": "cell 5, site 79, O 93 (Ga2Zn2)", "r²SCAN, whole hole": 538.69, "r²SCAN, half a hole": 538.91, "LAK, whole hole": 538.65}, {"member": "cell 5, site 85, O 138 (Ga2Zn)", "r²SCAN, whole hole": 538.35, "r²SCAN, half a hole": 538.74, "LAK, whole hole": 538.33}, {"member": "cell 6, site 107, O 84 (Ga2Zn)", "r²SCAN, whole hole": 538.52, "r²SCAN, half a hole": 538.67, "LAK, whole hole": 538.49}, {"member": "cell 6, site 135, O 91 (GaZn3)", "r²SCAN, whole hole": 538.85, "r²SCAN, half a hole": 539.21, "LAK, whole hole": 538.84}, {"member": "cell 6, site 87, O 125 (GaZn2)", "r²SCAN, whole hole": 538.79, "r²SCAN, half a hole": 539.1, "LAK, whole hole": 538.7}, {"member": "cell 6, site 89, O 92 (Ga2Zn)", "r²SCAN, whole hole": 538.64, "LAK, whole hole": 538.62}, {"member": "cell 7, site 116, O 76 (GaZn2)", "r²SCAN, whole hole": 538.71, "r²SCAN, half a hole": 538.99, "LAK, whole hole": 538.62}, {"member": "cell 7, site 150, O 147 (GaZn2)", "r²SCAN, whole hole": 538.77, "LAK, whole hole": 538.72}, {"member": "cell 7, site 82, O 131 (Ga2Zn)", "r²SCAN, half a hole": 539.16, "LAK, whole hole": 538.8}, {"member": "cell 7, site 87, O 100 (Ga3)", "r²SCAN, whole hole": 538.72, "r²SCAN, half a hole": 539.15, "LAK, whole hole": 538.68}, {"member": "cell 8, site 138, O 157 (GaZn3)", "r²SCAN, whole hole": 538.35, "r²SCAN, half a hole": 538.54, "LAK, whole hole": 538.31}, {"member": "cell 8, site 152, O 103 (Ga2Zn2)", "r²SCAN, whole hole": 538.99, "r²SCAN, half a hole": 539.3, "LAK, whole hole": 538.94}, {"note": "Its form leaves a lasting rearrangement of the film.", "r²SCAN, whole hole": 538.67, "r²SCAN, half a hole": 539.07, "LAK, whole hole": 538.63}]}, {"quantity": "the change from the perfect film in the edge of the most changed O within 4 Å at charge 0, in eV", "methods_and_checks": ["Plane-wave PAW DFT in VASP 6.6.1, with the potentials In_d, Ga_d_GW, Zn, O and H, at 450 eV, in a periodic amorphous cell of about 72 metal atoms, made self-consistent at the one k-point (¼, ¼, ¼). Each run begins with a rough one in PBEsol, which in a charged cell gives a BRMIX warning, as it starts from neutral atoms. Every run is a single point at a structure that r²SCAN relaxed in our DFT code, in a cell that a learned potential had quenched. A defect's structure is a minimum from a search about one site. It needn't be the lowest there, nor its charge the stable one. The cell has one defect for about 100 O, and a uniform background cancels any charge. Its O are matched to the perfect film's by the least movement, which also names any vacant site, and a distance from the defect is from the nearest of that site and its H. The O K edge is the absorption of X-rays by one O's 1s electron, in the dipole approximation, as the mean of three polarisations. The cell is made self-consistent, without spin, with a whole 1s electron or half of one taken from that O and from the cell, in the meta-GGA r²SCAN or LAK. With that density held, the empty levels are found at four special k-points. A line's energy is its level, plus the cost in total energy of the whole hole in the same functional, plus one constant for each method, which puts crystalline ZnO's highest peak at 537.6 eV, the median of seven published spectra, which span 1.1 eV. Lines are Gaussians, 1 eV wide at half height, and there are no vibrations or excitations of a second electron. Everything is for 528 to 548 eV. The edge is where the cross-section first reaches 0.25 Mb, the mean energy is weighted by it, and a peak is a maximum that stands out by 3% of the highest. An initial-state shift is the depth of r²SCAN's 1s level with no hole, less the mean in the perfect cell. For that, the levels of the half of the atoms that lie furthest from the defect are aligned with the perfect cell's. The O is the hydroxyl's, or at a vacancy the one within 4 Å whose level the vacancy changes most, up or down. It's compared with the O at the same site of the perfect film. A film's spectrum would be the mean over all its O. In, Ga and Zn count as bonded to O within 2.65, 2.35 and 2.5 Å, and to H within 2.45, 2.2 and 2.25, and H to O within 1.3. At three sites in r²SCAN with a whole hole, a 3×3×3 mesh in place of the four k-points changed the cross-section by 1% on average, and moved the edge and peaks by at most 0.1 eV, though a faint peak can come or go. No larger cell was tried, and no second code has repeated a spectrum. Six measured peaks of crystalline β-Ga₂O₃, In₂O₃ and Mg(OH)₂ were compared with our nearest ones. On the scale that we had fixed beforehand, from the highest peaks of ZnO and MgO, r²SCAN's with a whole hole were 1.0 eV off on average, or 30% of the peaks' spacing, which misses our bar of 15%. That matched different peaks of MgO, so after seeing the spectra we set the scale here on ZnO alone. On it the miss is 0.5 eV (15%) with a whole hole in either functional, which is no fresh test. Half a hole does as well on the oxides, but gives no separate first peak in the hydroxide. The heights weren't checked, and we found no measured spectrum of a film like these or of a defect."], "members": [{"r²SCAN, whole hole": -0.01, "r²SCAN, half a hole": -0.11, "LAK, whole hole": -0.04}, {"member": "cell 1, site 118, O 146 (Ga3)", "r²SCAN, half a hole": -0.61, "LAK, whole hole": -0.4}, {"r²SCAN, half a hole": -0.55}, {"member": "cell 1, site 151, O 106 (Zn3)", "r²SCAN, whole hole": -0.51, "r²SCAN, half a hole": -0.58, "LAK, whole hole": -0.52}, {"member": "cell 2, site 102, O 139 (Ga3)", "r²SCAN, whole hole": -0.54, "r²SCAN, half a hole": -0.62, "LAK, whole hole": -0.59}, {"r²SCAN, whole hole": -0.47, "r²SCAN, half a hole": -0.62, "LAK, whole hole": -0.45}, {"member": "cell 2, site 155, O 139 (Ga2Zn)", "r²SCAN, whole hole": -0.78, "r²SCAN, half a hole": -0.86, "LAK, whole hole": -0.78}, {"r²SCAN, whole hole": -0.45, "r²SCAN, half a hole": -0.53, "LAK, whole hole": -0.44}, {"member": "cell 3, site 78, O 94 (GaZn2)", "r²SCAN, whole hole": -0.23, "r²SCAN, half a hole": -0.45}, {"member": "cell 3, site 80, O 157 (GaZn3)", "r²SCAN, whole hole": -0.49, "r²SCAN, half a hole": -0.71, "LAK, whole hole": -0.54}, {"member": "cell 3, site 89, O 154 (Ga3)", "r²SCAN, whole hole": -0.4, "r²SCAN, half a hole": -0.48}, {"member": "cell 4, site 106, O 103 (Ga2Zn2)", "r²SCAN, half a hole": -0.2, "LAK, whole hole": -0.29}, {"member": "cell 4, site 148, O 91 (Ga2Zn)", "r²SCAN, whole hole": -0.28, "LAK, whole hole": -0.29}, {"member": "cell 4, site 72, O 130 (Ga2Zn)", "r²SCAN, whole hole": -0.47, "r²SCAN, half a hole": -0.54, "LAK, whole hole": -0.47}, {"member": "cell 4, site 82, O 148 (Ga2Zn)", "r²SCAN, whole hole": -0.13, "r²SCAN, half a hole": -0.2, "LAK, whole hole": -0.15}, {"member": "cell 5, site 101, O 93 (GaZn3)", "note": "Its form leaves a lasting rearrangement of the film.", "r²SCAN, whole hole": 0.85, "r²SCAN, half a hole": 0.96, "LAK, whole hole": 0.86}, {"member": "cell 5, site 148, O 133 (GaZn3)", "note": "Its form leaves a lasting rearrangement of the film.", "r²SCAN, whole hole": 0.6, "r²SCAN, half a hole": 0.65, "LAK, whole hole": 0.55}, {"member": "cell 5, site 79, O 93 (Ga2Zn2)", "LAK, whole hole": -0.14}, {"member": "cell 5, site 85, O 138 (Ga2Zn)", "r²SCAN, whole hole": -0.65, "r²SCAN, half a hole": -0.7, "LAK, whole hole": -0.64}, {"member": "cell 6, site 107, O 84 (Ga2Zn)", "r²SCAN, whole hole": -0.66, "r²SCAN, half a hole": -0.72, "LAK, whole hole": -0.68}, {"member": "cell 6, site 135, O 91 (GaZn3)", "r²SCAN, whole hole": 0.04, "r²SCAN, half a hole": 0.05, "LAK, whole hole": 0.04}, {"member": "cell 6, site 87, O 125 (GaZn2)", "r²SCAN, whole hole": -0.2, "r²SCAN, half a hole": -0.48}, {"member": "cell 6, site 89, O 92 (Ga2Zn)", "r²SCAN, whole hole": -0.3, "LAK, whole hole": -0.25}, {"member": "cell 7, site 116, O 76 (GaZn2)"}, {"member": "cell 7, site 150, O 147 (GaZn2)", "r²SCAN, whole hole": -0.7, "r²SCAN, half a hole": -0.85, "LAK, whole hole": -0.63}, {"member": "cell 7, site 82, O 131 (Ga2Zn)", "r²SCAN, whole hole": -0.71, "r²SCAN, half a hole": -0.98, "LAK, whole hole": -0.74}, {"member": "cell 7, site 87, O 100 (Ga3)", "r²SCAN, whole hole": -0.63, "r²SCAN, half a hole": -0.92, "LAK, whole hole": -0.64}, {"member": "cell 8, site 138, O 157 (GaZn3)", "r²SCAN, half a hole": -0.06, "LAK, whole hole": -0.11}, {"member": "cell 8, site 152, O 103 (Ga2Zn2)", "r²SCAN, whole hole": 0.27, "r²SCAN, half a hole": 0.23, "LAK, whole hole": 0.17}, {"note": "Its form leaves a lasting rearrangement of the film.", "r²SCAN, half a hole": -0.55, "LAK, whole hole": -0.41}]}, {"quantity": "the change from the perfect film in the mean energy of the most changed O within 4 Å at charge 0, in eV", "methods_and_checks": ["Plane-wave PAW DFT in VASP 6.6.1, with the potentials In_d, Ga_d_GW, Zn, O and H, at 450 eV, in a periodic amorphous cell of about 72 metal atoms, made self-consistent at the one k-point (¼, ¼, ¼). Each run begins with a rough one in PBEsol, which in a charged cell gives a BRMIX warning, as it starts from neutral atoms. Every run is a single point at a structure that r²SCAN relaxed in our DFT code, in a cell that a learned potential had quenched. A defect's structure is a minimum from a search about one site. It needn't be the lowest there, nor its charge the stable one. The cell has one defect for about 100 O, and a uniform background cancels any charge. Its O are matched to the perfect film's by the least movement, which also names any vacant site, and a distance from the defect is from the nearest of that site and its H. The O K edge is the absorption of X-rays by one O's 1s electron, in the dipole approximation, as the mean of three polarisations. The cell is made self-consistent, without spin, with a whole 1s electron or half of one taken from that O and from the cell, in the meta-GGA r²SCAN or LAK. With that density held, the empty levels are found at four special k-points. A line's energy is its level, plus the cost in total energy of the whole hole in the same functional, plus one constant for each method, which puts crystalline ZnO's highest peak at 537.6 eV, the median of seven published spectra, which span 1.1 eV. Lines are Gaussians, 1 eV wide at half height, and there are no vibrations or excitations of a second electron. Everything is for 528 to 548 eV. The edge is where the cross-section first reaches 0.25 Mb, the mean energy is weighted by it, and a peak is a maximum that stands out by 3% of the highest. An initial-state shift is the depth of r²SCAN's 1s level with no hole, less the mean in the perfect cell. For that, the levels of the half of the atoms that lie furthest from the defect are aligned with the perfect cell's. The O is the hydroxyl's, or at a vacancy the one within 4 Å whose level the vacancy changes most, up or down. It's compared with the O at the same site of the perfect film. A film's spectrum would be the mean over all its O. In, Ga and Zn count as bonded to O within 2.65, 2.35 and 2.5 Å, and to H within 2.45, 2.2 and 2.25, and H to O within 1.3. At three sites in r²SCAN with a whole hole, a 3×3×3 mesh in place of the four k-points changed the cross-section by 1% on average, and moved the edge and peaks by at most 0.1 eV, though a faint peak can come or go. No larger cell was tried, and no second code has repeated a spectrum. Six measured peaks of crystalline β-Ga₂O₃, In₂O₃ and Mg(OH)₂ were compared with our nearest ones. On the scale that we had fixed beforehand, from the highest peaks of ZnO and MgO, r²SCAN's with a whole hole were 1.0 eV off on average, or 30% of the peaks' spacing, which misses our bar of 15%. That matched different peaks of MgO, so after seeing the spectra we set the scale here on ZnO alone. On it the miss is 0.5 eV (15%) with a whole hole in either functional, which is no fresh test. Half a hole does as well on the oxides, but gives no separate first peak in the hydroxide. The heights weren't checked, and we found no measured spectrum of a film like these or of a defect."], "members": [{"r²SCAN, whole hole": 0.02, "r²SCAN, half a hole": -0.09, "LAK, whole hole": 0.0}, {"member": "cell 1, site 118, O 146 (Ga3)", "r²SCAN, whole hole": 0.02, "r²SCAN, half a hole": -0.07, "LAK, whole hole": 0.02}, {"r²SCAN, whole hole": 0.05, "r²SCAN, half a hole": -0.11, "LAK, whole hole": 0.05}, {"member": "cell 1, site 151, O 106 (Zn3)", "r²SCAN, whole hole": 0.14, "r²SCAN, half a hole": 0.08, "LAK, whole hole": 0.14}, {"member": "cell 2, site 102, O 139 (Ga3)", "r²SCAN, whole hole": -0.07, "LAK, whole hole": -0.08}, {"r²SCAN, whole hole": 0.17}, {"member": "cell 2, site 155, O 139 (Ga2Zn)", "r²SCAN, whole hole": -0.09, "LAK, whole hole": -0.09}, {"r²SCAN, whole hole": 0.14, "r²SCAN, half a hole": 0.08, "LAK, whole hole": 0.14}, {"member": "cell 3, site 78, O 94 (GaZn2)", "r²SCAN, whole hole": -0.08, "LAK, whole hole": -0.07}, {"member": "cell 3, site 80, O 157 (GaZn3)", "r²SCAN, whole hole": -0.09, "LAK, whole hole": -0.09}, {"member": "cell 3, site 89, O 154 (Ga3)", "r²SCAN, whole hole": 0.03, "r²SCAN, half a hole": -0.08, "LAK, whole hole": 0.02}, {"member": "cell 4, site 106, O 103 (Ga2Zn2)", "r²SCAN, whole hole": 0.0, "r²SCAN, half a hole": -0.01, "LAK, whole hole": 0.02}, {"member": "cell 4, site 148, O 91 (Ga2Zn)", "r²SCAN, whole hole": 0.56, "r²SCAN, half a hole": 0.56, "LAK, whole hole": 0.55}, {"member": "cell 4, site 72, O 130 (Ga2Zn)", "r²SCAN, whole hole": 0.14, "r²SCAN, half a hole": -0.01, "LAK, whole hole": 0.13}, {"member": "cell 4, site 82, O 148 (Ga2Zn)", "r²SCAN, whole hole": 0.05, "r²SCAN, half a hole": -0.03, "LAK, whole hole": 0.07}, {"member": "cell 5, site 101, O 93 (GaZn3)", "note": "Its form leaves a lasting rearrangement of the film.", "r²SCAN, whole hole": -0.01, "r²SCAN, half a hole": 0.14, "LAK, whole hole": -0.01}, {"member": "cell 5, site 148, O 133 (GaZn3)", "note": "Its form leaves a lasting rearrangement of the film.", "r²SCAN, whole hole": -0.02, "r²SCAN, half a hole": 0.11, "LAK, whole hole": -0.01}, {"member": "cell 5, site 79, O 93 (Ga2Zn2)", "r²SCAN, whole hole": -0.17, "LAK, whole hole": -0.15}, {"member": "cell 5, site 85, O 138 (Ga2Zn)", "r²SCAN, whole hole": -0.06, "r²SCAN, half a hole": -0.11, "LAK, whole hole": -0.04}, {"member": "cell 6, site 107, O 84 (Ga2Zn)", "r²SCAN, whole hole": -0.37, "r²SCAN, half a hole": -0.62, "LAK, whole hole": -0.4}, {"member": "cell 6, site 135, O 91 (GaZn3)"}, {"member": "cell 6, site 87, O 125 (GaZn2)", "r²SCAN, whole hole": 0.01, "r²SCAN, half a hole": -0.06, "LAK, whole hole": 0.02}, {"member": "cell 6, site 89, O 92 (Ga2Zn)", "r²SCAN, whole hole": -0.02, "r²SCAN, half a hole": -0.1, "LAK, whole hole": 0.0}, {"member": "cell 7, site 116, O 76 (GaZn2)", "r²SCAN, whole hole": 0.15, "r²SCAN, half a hole": 0.1, "LAK, whole hole": 0.13}, {"member": "cell 7, site 150, O 147 (GaZn2)", "r²SCAN, whole hole": 0.04, "r²SCAN, half a hole": -0.14, "LAK, whole hole": 0.03}, {"member": "cell 7, site 82, O 131 (Ga2Zn)", "r²SCAN, whole hole": -0.01, "r²SCAN, half a hole": -0.13, "LAK, whole hole": -0.03}, {"member": "cell 7, site 87, O 100 (Ga3)", "r²SCAN, whole hole": 0.04, "r²SCAN, half a hole": -0.05, "LAK, whole hole": 0.03}, {"member": "cell 8, site 138, O 157 (GaZn3)", "r²SCAN, whole hole": -0.48, "r²SCAN, half a hole": -0.53, "LAK, whole hole": -0.46}, {"member": "cell 8, site 152, O 103 (Ga2Zn2)", "r²SCAN, whole hole": 0.44, "LAK, whole hole": 0.45}, {"note": "Its form leaves a lasting rearrangement of the film.", "r²SCAN, whole hole": 0.01, "r²SCAN, half a hole": -0.07, "LAK, whole hole": 0.0}, {"r²SCAN, whole hole": -0.04, "LAK, whole hole": -0.04}]}, {"quantity": "the edge of the most changed O within 4 Å at charge +2, in eV", "methods_and_checks": ["Plane-wave PAW DFT in VASP 6.6.1, with the potentials In_d, Ga_d_GW, Zn, O and H, at 450 eV, in a periodic amorphous cell of about 72 metal atoms, made self-consistent at the one k-point (¼, ¼, ¼). Each run begins with a rough one in PBEsol, which in a charged cell gives a BRMIX warning, as it starts from neutral atoms. Every run is a single point at a structure that r²SCAN relaxed in our DFT code, in a cell that a learned potential had quenched. A defect's structure is a minimum from a search about one site. It needn't be the lowest there, nor its charge the stable one. The cell has one defect for about 100 O, and a uniform background cancels any charge. Its O are matched to the perfect film's by the least movement, which also names any vacant site, and a distance from the defect is from the nearest of that site and its H. The O K edge is the absorption of X-rays by one O's 1s electron, in the dipole approximation, as the mean of three polarisations. The cell is made self-consistent, without spin, with a whole 1s electron or half of one taken from that O and from the cell, in the meta-GGA r²SCAN or LAK. With that density held, the empty levels are found at four special k-points. A line's energy is its level, plus the cost in total energy of the whole hole in the same functional, plus one constant for each method, which puts crystalline ZnO's highest peak at 537.6 eV, the median of seven published spectra, which span 1.1 eV. Lines are Gaussians, 1 eV wide at half height, and there are no vibrations or excitations of a second electron. Everything is for 528 to 548 eV. The edge is where the cross-section first reaches 0.25 Mb, the mean energy is weighted by it, and a peak is a maximum that stands out by 3% of the highest. An initial-state shift is the depth of r²SCAN's 1s level with no hole, less the mean in the perfect cell. For that, the levels of the half of the atoms that lie furthest from the defect are aligned with the perfect cell's. The O is the hydroxyl's, or at a vacancy the one within 4 Å whose level the vacancy changes most, up or down. It's compared with the O at the same site of the perfect film. A film's spectrum would be the mean over all its O. The initial-state shifts aren't corrected for the charged defect's periodic images or background. In, Ga and Zn count as bonded to O within 2.65, 2.35 and 2.5 Å, and to H within 2.45, 2.2 and 2.25, and H to O within 1.3. At three sites in r²SCAN with a whole hole, a 3×3×3 mesh in place of the four k-points changed the cross-section by 1% on average, and moved the edge and peaks by at most 0.1 eV, though a faint peak can come or go. No larger cell was tried, and no second code has repeated a spectrum. Six measured peaks of crystalline β-Ga₂O₃, In₂O₃ and Mg(OH)₂ were compared with our nearest ones. On the scale that we had fixed beforehand, from the highest peaks of ZnO and MgO, r²SCAN's with a whole hole were 1.0 eV off on average, or 30% of the peaks' spacing, which misses our bar of 15%. That matched different peaks of MgO, so after seeing the spectra we set the scale here on ZnO alone. On it the miss is 0.5 eV (15%) with a whole hole in either functional, which is no fresh test. Half a hole does as well on the oxides, but gives no separate first peak in the hydroxide. The heights weren't checked, and we found no measured spectrum of a film like these or of a defect."], "members": [{"note": "Its form leaves a lasting rearrangement of the film.", "r²SCAN, whole hole": 532.27, "r²SCAN, half a hole": 532.14, "LAK, whole hole": 532.08}, {"member": "cell 1, site 118, O 114 (Ga2Zn)", "r²SCAN, whole hole": 532.32, "r²SCAN, half a hole": 532.26, "LAK, whole hole": 532.21}, {"r²SCAN, whole hole": 532.64, "r²SCAN, half a hole": 532.7, "LAK, whole hole": 532.44}, {"member": "cell 1, site 151, O 107 (Ga3)", "note": "Its form leaves a lasting rearrangement of the film.", "r²SCAN, whole hole": 532.58, "r²SCAN, half a hole": 532.54, "LAK, whole hole": 532.49}, {"member": "cell 2, site 102, O 130 (Ga3Zn)", "note": "Its form leaves a lasting rearrangement of the film.", "r²SCAN, whole hole": 533.18, "r²SCAN, half a hole": 533.25, "LAK, whole hole": 533.14}, {"member": "cell 2, site 155, O 114 (Ga2Zn2)", "r²SCAN, whole hole": 533.17, "r²SCAN, half a hole": 533.11, "LAK, whole hole": 533.0}, {"member": "cell 2, site 98, O 85 (GaZn2)", "note": "Its form leaves a lasting rearrangement of the film.", "r²SCAN, whole hole": 532.0, "r²SCAN, half a hole": 532.12, "LAK, whole hole": 531.8}, {"r²SCAN, whole hole": 532.46, "r²SCAN, half a hole": 532.53, "LAK, whole hole": 532.35}, {"member": "cell 3, site 78, O 93 (Ga2Zn)", "r²SCAN, whole hole": 533.01, "r²SCAN, half a hole": 533.08, "LAK, whole hole": 532.83}, {"member": "cell 3, site 80, O 102 (GaZn2)", "r²SCAN, whole hole": 531.5, "r²SCAN, half a hole": 531.97, "LAK, whole hole": 531.25}, {"member": "cell 3, site 89, O 153 (Zn4)", "r²SCAN, whole hole": 531.99, "r²SCAN, half a hole": 531.75, "LAK, whole hole": 531.77}, {"member": "cell 4, site 106, O 97 (Ga3Zn)", "note": "Its form leaves a lasting rearrangement of the film. Its form lies over another that a wider search found at its site.", "r²SCAN, whole hole": 533.24, "r²SCAN, half a hole": 533.19, "LAK, whole hole": 533.15}, {"member": "cell 4, site 106, from a later search, O 93 (Ga2Zn2)", "note": "Its form leaves a lasting rearrangement of the film.", "r²SCAN, whole hole": 532.4, "r²SCAN, half a hole": 532.37, "LAK, whole hole": 532.33}, {"member": "cell 4, site 148, O 88 (Ga2Zn)", "note": "Its form leaves a lasting rearrangement of the film.", "r²SCAN, whole hole": 532.41, "r²SCAN, half a hole": 532.4, "LAK, whole hole": 532.29}, {"member": "cell 4, site 72, O 92 (Ga2Zn)", "note": "Its form leaves a lasting rearrangement of the film.", "r²SCAN, whole hole": 532.21, "r²SCAN, half a hole": 532.26, "LAK, whole hole": 532.18}, {"note": "Its form leaves a lasting rearrangement of the film.", "r²SCAN, whole hole": 532.37, "r²SCAN, half a hole": 532.32, "LAK, whole hole": 532.21}, {"member": "cell 5, site 101, O 93 (GaZn3)", "note": "Its form leaves a lasting rearrangement of the film.", "r²SCAN, whole hole": 532.56, "LAK, whole hole": 532.43}, {"member": "cell 5, site 148, O 139 (Ga3Zn)", "note": "Its form leaves a lasting rearrangement of the film.", "r²SCAN, whole hole": 533.29, "r²SCAN, half a hole": 533.3, "LAK, whole hole": 533.12}, {"member": "cell 5, site 79, O 83 (GaZn2)", "note": "Its form leaves a lasting rearrangement of the film. Its form lies over another that a wider search found at its site.", "r²SCAN, whole hole": 531.99, "r²SCAN, half a hole": 531.97, "LAK, whole hole": 531.87}, {"member": "cell 5, site 79, from a later search, O 76 (GaZn2)", "note": "Its form leaves a lasting rearrangement of the film.", "r²SCAN, whole hole": 532.42, "r²SCAN, half a hole": 532.4, "LAK, whole hole": 532.21}, {"member": "cell 5, site 85, O 143 (Ga3)", "note": "Its form leaves a lasting rearrangement of the film.", "r²SCAN, whole hole": 532.27, "r²SCAN, half a hole": 532.27, "LAK, whole hole": 532.19}, {"member": "cell 6, site 107, O 138 (Ga3Zn)", "note": "Its form lies over another that a wider search found at its site.", "r²SCAN, whole hole": 533.2, "r²SCAN, half a hole": 533.21, "LAK, whole hole": 533.08}, {"member": "cell 6, site 135, O 116 (Ga2Zn)", "r²SCAN, whole hole": 532.06, "r²SCAN, half a hole": 531.97, "LAK, whole hole": 531.98}, {"member": "cell 6, site 87, O 86 (Zn4)", "r²SCAN, whole hole": 532.11, "r²SCAN, half a hole": 532.01, "LAK, whole hole": 531.99}, {"member": "cell 6, site 89, O 147 (Ga2Zn)", "note": "Its form leaves a lasting rearrangement of the film. Its form lies over another that a wider search found at its site.", "r²SCAN, whole hole": 532.24, "r²SCAN, half a hole": 532.41, "LAK, whole hole": 532.08}, {"member": "cell 6, site 89, from a later search, O 129 (Ga3Zn)", "r²SCAN, whole hole": 533.24, "r²SCAN, half a hole": 533.2, "LAK, whole hole": 533.2}, {"member": "cell 7, site 116, O 97 (Ga3)", "r²SCAN, whole hole": 532.38, "r²SCAN, half a hole": 532.41, "LAK, whole hole": 532.22}, {"member": "cell 7, site 150, O 147 (GaZn3)", "r²SCAN, whole hole": 532.46, "r²SCAN, half a hole": 532.27, "LAK, whole hole": 532.24}, {"member": "cell 7, site 82, O 150 (Ga2Zn)", "note": "Its form lies over another that a wider search found at its site.", "r²SCAN, whole hole": 532.47, "r²SCAN, half a hole": 532.43, "LAK, whole hole": 532.35}, {"member": "cell 7, site 87, O 139 (GaZn2)", "note": "Its form leaves a lasting rearrangement of the film. Its form lies over another that a wider search found at its site.", "r²SCAN, whole hole": 532.14, "r²SCAN, half a hole": 532.2}, {"member": "cell 7, site 87, from a later search, O 104 (Ga3)", "note": "Its form leaves a lasting rearrangement of the film. Its form lies over another that a wider search found at its site.", "r²SCAN, whole hole": 533.0, "r²SCAN, half a hole": 532.93, "LAK, whole hole": 532.91}, {"member": "cell 8, site 138, O 120 (GaZn2)", "r²SCAN, whole hole": 531.85, "r²SCAN, half a hole": 531.69, "LAK, whole hole": 531.75}, {"member": "cell 8, site 152, O 143 (GaZn2)", "r²SCAN, whole hole": 531.56, "r²SCAN, half a hole": 531.59, "LAK, whole hole": 531.4}, {"note": "Its form leaves a lasting rearrangement of the film."}, {"note": "Its form leaves a lasting rearrangement of the film. Its form lies over another that a wider search found at its site."}]}, {"quantity": "the mean energy of the most changed O within 4 Å at charge +2, in eV", "methods_and_checks": ["Plane-wave PAW DFT in VASP 6.6.1, with the potentials In_d, Ga_d_GW, Zn, O and H, at 450 eV, in a periodic amorphous cell of about 72 metal atoms, made self-consistent at the one k-point (¼, ¼, ¼). Each run begins with a rough one in PBEsol, which in a charged cell gives a BRMIX warning, as it starts from neutral atoms. Every run is a single point at a structure that r²SCAN relaxed in our DFT code, in a cell that a learned potential had quenched. A defect's structure is a minimum from a search about one site. It needn't be the lowest there, nor its charge the stable one. The cell has one defect for about 100 O, and a uniform background cancels any charge. Its O are matched to the perfect film's by the least movement, which also names any vacant site, and a distance from the defect is from the nearest of that site and its H. The O K edge is the absorption of X-rays by one O's 1s electron, in the dipole approximation, as the mean of three polarisations. The cell is made self-consistent, without spin, with a whole 1s electron or half of one taken from that O and from the cell, in the meta-GGA r²SCAN or LAK. With that density held, the empty levels are found at four special k-points. A line's energy is its level, plus the cost in total energy of the whole hole in the same functional, plus one constant for each method, which puts crystalline ZnO's highest peak at 537.6 eV, the median of seven published spectra, which span 1.1 eV. Lines are Gaussians, 1 eV wide at half height, and there are no vibrations or excitations of a second electron. Everything is for 528 to 548 eV. The edge is where the cross-section first reaches 0.25 Mb, the mean energy is weighted by it, and a peak is a maximum that stands out by 3% of the highest. An initial-state shift is the depth of r²SCAN's 1s level with no hole, less the mean in the perfect cell. For that, the levels of the half of the atoms that lie furthest from the defect are aligned with the perfect cell's. The O is the hydroxyl's, or at a vacancy the one within 4 Å whose level the vacancy changes most, up or down. It's compared with the O at the same site of the perfect film. A film's spectrum would be the mean over all its O. The initial-state shifts aren't corrected for the charged defect's periodic images or background. In, Ga and Zn count as bonded to O within 2.65, 2.35 and 2.5 Å, and to H within 2.45, 2.2 and 2.25, and H to O within 1.3. At three sites in r²SCAN with a whole hole, a 3×3×3 mesh in place of the four k-points changed the cross-section by 1% on average, and moved the edge and peaks by at most 0.1 eV, though a faint peak can come or go. No larger cell was tried, and no second code has repeated a spectrum. Six measured peaks of crystalline β-Ga₂O₃, In₂O₃ and Mg(OH)₂ were compared with our nearest ones. On the scale that we had fixed beforehand, from the highest peaks of ZnO and MgO, r²SCAN's with a whole hole were 1.0 eV off on average, or 30% of the peaks' spacing, which misses our bar of 15%. That matched different peaks of MgO, so after seeing the spectra we set the scale here on ZnO alone. On it the miss is 0.5 eV (15%) with a whole hole in either functional, which is no fresh test. Half a hole does as well on the oxides, but gives no separate first peak in the hydroxide. The heights weren't checked, and we found no measured spectrum of a film like these or of a defect."], "members": [{"note": "Its form leaves a lasting rearrangement of the film.", "r²SCAN, whole hole": 538.91, "r²SCAN, half a hole": 539.32, "LAK, whole hole": 538.88}, {"member": "cell 1, site 118, O 114 (Ga2Zn)", "r²SCAN, whole hole": 538.45, "r²SCAN, half a hole": 538.8, "LAK, whole hole": 538.36}, {"r²SCAN, whole hole": 538.8, "r²SCAN, half a hole": 539.18, "LAK, whole hole": 538.71}, {"member": "cell 1, site 151, O 107 (Ga3)", "note": "Its form leaves a lasting rearrangement of the film.", "r²SCAN, whole hole": 538.47, "r²SCAN, half a hole": 538.83}, {"member": "cell 2, site 102, O 130 (Ga3Zn)", "note": "Its form leaves a lasting rearrangement of the film.", "r²SCAN, whole hole": 538.91, "r²SCAN, half a hole": 539.37, "LAK, whole hole": 538.9}, {"member": "cell 2, site 155, O 114 (Ga2Zn2)", "r²SCAN, whole hole": 538.49, "r²SCAN, half a hole": 538.79, "LAK, whole hole": 538.43}, {"member": "cell 2, site 98, O 85 (GaZn2)", "note": "Its form leaves a lasting rearrangement of the film.", "r²SCAN, whole hole": 538.61, "r²SCAN, half a hole": 538.95}, {"r²SCAN, whole hole": 538.83, "r²SCAN, half a hole": 539.2, "LAK, whole hole": 538.75}, {"member": "cell 3, site 78, O 93 (Ga2Zn)", "r²SCAN, whole hole": 538.66, "r²SCAN, half a hole": 539.15, "LAK, whole hole": 538.6}, {"member": "cell 3, site 80, O 102 (GaZn2)", "r²SCAN, whole hole": 538.77, "LAK, whole hole": 538.61}, {"member": "cell 3, site 89, O 153 (Zn4)", "r²SCAN, whole hole": 538.64, "r²SCAN, half a hole": 538.94, "LAK, whole hole": 538.54}, {"member": "cell 4, site 106, O 97 (Ga3Zn)", "note": "Its form leaves a lasting rearrangement of the film. Its form lies over another that a wider search found at its site.", "r²SCAN, whole hole": 538.28, "r²SCAN, half a hole": 538.7, "LAK, whole hole": 538.24}, {"member": "cell 4, site 106, from a later search, O 93 (Ga2Zn2)", "note": "Its form leaves a lasting rearrangement of the film.", "r²SCAN, whole hole": 538.47, "r²SCAN, half a hole": 538.82}, {"member": "cell 4, site 148, O 88 (Ga2Zn)", "note": "Its form leaves a lasting rearrangement of the film.", "r²SCAN, whole hole": 538.82, "r²SCAN, half a hole": 539.22, "LAK, whole hole": 538.76}, {"member": "cell 4, site 72, O 92 (Ga2Zn)", "note": "Its form leaves a lasting rearrangement of the film.", "r²SCAN, whole hole": 538.64, "r²SCAN, half a hole": 538.96, "LAK, whole hole": 538.56}, {"note": "Its form leaves a lasting rearrangement of the film.", "r²SCAN, whole hole": 538.64, "LAK, whole hole": 538.58}, {"member": "cell 5, site 101, O 93 (GaZn3)", "note": "Its form leaves a lasting rearrangement of the film.", "r²SCAN, whole hole": 538.49, "r²SCAN, half a hole": 538.84, "LAK, whole hole": 538.43}, {"member": "cell 5, site 148, O 139 (Ga3Zn)", "note": "Its form leaves a lasting rearrangement of the film.", "r²SCAN, whole hole": 538.93, "r²SCAN, half a hole": 539.37, "LAK, whole hole": 538.9}, {"member": "cell 5, site 79, O 83 (GaZn2)", "note": "Its form leaves a lasting rearrangement of the film. Its form lies over another that a wider search found at its site.", "r²SCAN, whole hole": 538.67, "r²SCAN, half a hole": 539.03}, {"member": "cell 5, site 79, from a later search, O 76 (GaZn2)", "note": "Its form leaves a lasting rearrangement of the film.", "r²SCAN, whole hole": 538.83, "r²SCAN, half a hole": 539.18, "LAK, whole hole": 538.74}, {"member": "cell 5, site 85, O 143 (Ga3)", "note": "Its form leaves a lasting rearrangement of the film.", "r²SCAN, whole hole": 538.46, "LAK, whole hole": 538.45}, {"member": "cell 6, site 107, O 138 (Ga3Zn)", "note": "Its form lies over another that a wider search found at its site.", "r²SCAN, whole hole": 538.78, "r²SCAN, half a hole": 539.26, "LAK, whole hole": 538.75}, {"member": "cell 6, site 135, O 116 (Ga2Zn)", "r²SCAN, whole hole": 538.69, "r²SCAN, half a hole": 538.97, "LAK, whole hole": 538.63}, {"member": "cell 6, site 87, O 86 (Zn4)", "r²SCAN, whole hole": 538.51, "r²SCAN, half a hole": 538.74}, {"member": "cell 6, site 89, O 147 (Ga2Zn)", "note": "Its form leaves a lasting rearrangement of the film. Its form lies over another that a wider search found at its site.", "r²SCAN, whole hole": 538.54, "r²SCAN, half a hole": 538.97, "LAK, whole hole": 538.46}, {"member": "cell 6, site 89, from a later search, O 129 (Ga3Zn)", "r²SCAN, whole hole": 538.63, "LAK, whole hole": 538.62}, {"member": "cell 7, site 116, O 97 (Ga3)", "r²SCAN, whole hole": 538.68, "r²SCAN, half a hole": 539.11, "LAK, whole hole": 538.62}, {"member": "cell 7, site 150, O 147 (GaZn3)", "r²SCAN, whole hole": 538.86, "r²SCAN, half a hole": 539.17, "LAK, whole hole": 538.79}, {"member": "cell 7, site 82, O 150 (Ga2Zn)", "note": "Its form lies over another that a wider search found at its site.", "r²SCAN, whole hole": 538.37, "r²SCAN, half a hole": 538.72, "LAK, whole hole": 538.29}, {"member": "cell 7, site 87, O 139 (GaZn2)", "note": "Its form leaves a lasting rearrangement of the film. Its form lies over another that a wider search found at its site.", "r²SCAN, whole hole": 538.6, "LAK, whole hole": 538.5}, {"member": "cell 7, site 87, from a later search, O 104 (Ga3)", "note": "Its form leaves a lasting rearrangement of the film. Its form lies over another that a wider search found at its site.", "r²SCAN, whole hole": 538.62, "LAK, whole hole": 538.56}, {"member": "cell 8, site 138, O 120 (GaZn2)", "r²SCAN, whole hole": 538.68, "LAK, whole hole": 538.63}, {"member": "cell 8, site 152, O 143 (GaZn2)", "r²SCAN, whole hole": 538.6, "r²SCAN, half a hole": 538.91, "LAK, whole hole": 538.52}, {"note": "Its form leaves a lasting rearrangement of the film."}, {"note": "Its form leaves a lasting rearrangement of the film. Its form lies over another that a wider search found at its site."}]}, {"quantity": "the change from the perfect film in the edge of the most changed O within 4 Å at charge +2, in eV", "methods_and_checks": ["Plane-wave PAW DFT in VASP 6.6.1, with the potentials In_d, Ga_d_GW, Zn, O and H, at 450 eV, in a periodic amorphous cell of about 72 metal atoms, made self-consistent at the one k-point (¼, ¼, ¼). Each run begins with a rough one in PBEsol, which in a charged cell gives a BRMIX warning, as it starts from neutral atoms. Every run is a single point at a structure that r²SCAN relaxed in our DFT code, in a cell that a learned potential had quenched. A defect's structure is a minimum from a search about one site. It needn't be the lowest there, nor its charge the stable one. The cell has one defect for about 100 O, and a uniform background cancels any charge. Its O are matched to the perfect film's by the least movement, which also names any vacant site, and a distance from the defect is from the nearest of that site and its H. The O K edge is the absorption of X-rays by one O's 1s electron, in the dipole approximation, as the mean of three polarisations. The cell is made self-consistent, without spin, with a whole 1s electron or half of one taken from that O and from the cell, in the meta-GGA r²SCAN or LAK. With that density held, the empty levels are found at four special k-points. A line's energy is its level, plus the cost in total energy of the whole hole in the same functional, plus one constant for each method, which puts crystalline ZnO's highest peak at 537.6 eV, the median of seven published spectra, which span 1.1 eV. Lines are Gaussians, 1 eV wide at half height, and there are no vibrations or excitations of a second electron. Everything is for 528 to 548 eV. The edge is where the cross-section first reaches 0.25 Mb, the mean energy is weighted by it, and a peak is a maximum that stands out by 3% of the highest. An initial-state shift is the depth of r²SCAN's 1s level with no hole, less the mean in the perfect cell. For that, the levels of the half of the atoms that lie furthest from the defect are aligned with the perfect cell's. The O is the hydroxyl's, or at a vacancy the one within 4 Å whose level the vacancy changes most, up or down. It's compared with the O at the same site of the perfect film. A film's spectrum would be the mean over all its O. The initial-state shifts aren't corrected for the charged defect's periodic images or background. In, Ga and Zn count as bonded to O within 2.65, 2.35 and 2.5 Å, and to H within 2.45, 2.2 and 2.25, and H to O within 1.3. At three sites in r²SCAN with a whole hole, a 3×3×3 mesh in place of the four k-points changed the cross-section by 1% on average, and moved the edge and peaks by at most 0.1 eV, though a faint peak can come or go. No larger cell was tried, and no second code has repeated a spectrum. Six measured peaks of crystalline β-Ga₂O₃, In₂O₃ and Mg(OH)₂ were compared with our nearest ones. On the scale that we had fixed beforehand, from the highest peaks of ZnO and MgO, r²SCAN's with a whole hole were 1.0 eV off on average, or 30% of the peaks' spacing, which misses our bar of 15%. That matched different peaks of MgO, so after seeing the spectra we set the scale here on ZnO alone. On it the miss is 0.5 eV (15%) with a whole hole in either functional, which is no fresh test. Half a hole does as well on the oxides, but gives no separate first peak in the hydroxide. The heights weren't checked, and we found no measured spectrum of a film like these or of a defect."], "members": [{"note": "Its form leaves a lasting rearrangement of the film.", "r²SCAN, whole hole": 0.59, "r²SCAN, half a hole": 0.25}, {"member": "cell 1, site 118, O 114 (Ga2Zn)", "r²SCAN, whole hole": -0.27, "r²SCAN, half a hole": -0.43, "LAK, whole hole": -0.3}, {"r²SCAN, whole hole": -0.15, "r²SCAN, half a hole": -0.14}, {"member": "cell 1, site 151, O 107 (Ga3)", "note": "Its form leaves a lasting rearrangement of the film.", "r²SCAN, whole hole": 0.11, "r²SCAN, half a hole": -0.07, "LAK, whole hole": 0.04}, {"member": "cell 2, site 102, O 130 (Ga3Zn)", "note": "Its form leaves a lasting rearrangement of the film.", "r²SCAN, whole hole": 0.14, "r²SCAN, half a hole": 0.15, "LAK, whole hole": 0.12}, {"member": "cell 2, site 155, O 114 (Ga2Zn2)", "r²SCAN, whole hole": 1.18, "r²SCAN, half a hole": 1.16, "LAK, whole hole": 1.13}, {"member": "cell 2, site 98, O 85 (GaZn2)", "note": "Its form leaves a lasting rearrangement of the film.", "r²SCAN, whole hole": -0.86, "r²SCAN, half a hole": -0.71, "LAK, whole hole": -0.97}, {"r²SCAN, whole hole": 0.14, "r²SCAN, half a hole": 0.12, "LAK, whole hole": 0.07}, {"member": "cell 3, site 78, O 93 (Ga2Zn)", "r²SCAN, whole hole": -0.28, "r²SCAN, half a hole": -0.2}, {"member": "cell 3, site 80, O 102 (GaZn2)", "r²SCAN, whole hole": -0.93, "r²SCAN, half a hole": -0.5, "LAK, whole hole": -0.99}, {"member": "cell 3, site 89, O 153 (Zn4)", "r²SCAN, whole hole": -0.09, "r²SCAN, half a hole": -0.12}, {"member": "cell 4, site 106, O 97 (Ga3Zn)", "note": "Its form leaves a lasting rearrangement of the film. Its form lies over another that a wider search found at its site.", "r²SCAN, whole hole": 0.37, "r²SCAN, half a hole": 0.25}, {"member": "cell 4, site 106, from a later search, O 93 (Ga2Zn2)", "note": "Its form leaves a lasting rearrangement of the film.", "r²SCAN, whole hole": 0.08, "r²SCAN, half a hole": -0.02, "LAK, whole hole": 0.03}, {"member": "cell 4, site 148, O 88 (Ga2Zn)", "note": "Its form leaves a lasting rearrangement of the film.", "r²SCAN, whole hole": -0.02, "r²SCAN, half a hole": -0.08, "LAK, whole hole": -0.11}, {"member": "cell 4, site 72, O 92 (Ga2Zn)", "note": "Its form leaves a lasting rearrangement of the film.", "r²SCAN, whole hole": -0.11, "r²SCAN, half a hole": -0.14, "LAK, whole hole": -0.12}, {"note": "Its form leaves a lasting rearrangement of the film.", "r²SCAN, whole hole": -0.29, "r²SCAN, half a hole": -0.37, "LAK, whole hole": -0.37}, {"member": "cell 5, site 101, O 93 (GaZn3)", "note": "Its form leaves a lasting rearrangement of the film.", "r²SCAN, whole hole": 0.91, "r²SCAN, half a hole": 1.02, "LAK, whole hole": 0.88}, {"member": "cell 5, site 148, O 139 (Ga3Zn)", "note": "Its form leaves a lasting rearrangement of the film.", "r²SCAN, whole hole": -0.08, "r²SCAN, half a hole": -0.15}, {"member": "cell 5, site 79, O 83 (GaZn2)", "note": "Its form leaves a lasting rearrangement of the film. Its form lies over another that a wider search found at its site.", "r²SCAN, whole hole": -0.98, "r²SCAN, half a hole": -0.99, "LAK, whole hole": -1.04}, {"member": "cell 5, site 79, from a later search, O 76 (GaZn2)", "note": "Its form leaves a lasting rearrangement of the film.", "r²SCAN, whole hole": 0.0, "r²SCAN, half a hole": -0.1, "LAK, whole hole": -0.1}, {"member": "cell 5, site 85, O 143 (Ga3)", "note": "Its form leaves a lasting rearrangement of the film.", "r²SCAN, whole hole": 0.54, "r²SCAN, half a hole": 0.49, "LAK, whole hole": 0.54}, {"member": "cell 6, site 107, O 138 (Ga3Zn)", "note": "Its form lies over another that a wider search found at its site.", "r²SCAN, whole hole": 0.75, "r²SCAN, half a hole": 0.73, "LAK, whole hole": 0.68}, {"member": "cell 6, site 135, O 116 (Ga2Zn)", "r²SCAN, whole hole": 0.17, "r²SCAN, half a hole": -0.05, "LAK, whole hole": 0.14}, {"member": "cell 6, site 87, O 86 (Zn4)", "r²SCAN, whole hole": 0.43, "r²SCAN, half a hole": 0.42}, {"member": "cell 6, site 89, O 147 (Ga2Zn)", "note": "Its form leaves a lasting rearrangement of the film. Its form lies over another that a wider search found at its site.", "r²SCAN, whole hole": -0.93, "r²SCAN, half a hole": -0.81, "LAK, whole hole": -1.0}, {"member": "cell 6, site 89, from a later search, O 129 (Ga3Zn)", "r²SCAN, whole hole": 0.17, "r²SCAN, half a hole": 0.11}, {"member": "cell 7, site 116, O 97 (Ga3)", "r²SCAN, whole hole": -0.51, "r²SCAN, half a hole": -0.57, "LAK, whole hole": -0.58}, {"member": "cell 7, site 150, O 147 (GaZn3)", "r²SCAN, whole hole": 0.06, "r²SCAN, half a hole": -0.11, "LAK, whole hole": 0.01}, {"member": "cell 7, site 82, O 150 (Ga2Zn)", "note": "Its form lies over another that a wider search found at its site.", "r²SCAN, whole hole": 0.25, "r²SCAN, half a hole": 0.23}, {"member": "cell 7, site 87, O 139 (GaZn2)", "note": "Its form leaves a lasting rearrangement of the film. Its form lies over another that a wider search found at its site.", "r²SCAN, whole hole": -0.63, "r²SCAN, half a hole": -0.53, "LAK, whole hole": -0.63}, {"member": "cell 7, site 87, from a later search, O 104 (Ga3)", "note": "Its form leaves a lasting rearrangement of the film. Its form lies over another that a wider search found at its site.", "r²SCAN, whole hole": 0.5, "LAK, whole hole": 0.48}, {"member": "cell 8, site 138, O 120 (GaZn2)", "r²SCAN, half a hole": 0.0, "LAK, whole hole": 0.13}, {"member": "cell 8, site 152, O 143 (GaZn2)", "r²SCAN, whole hole": -0.58, "r²SCAN, half a hole": -0.71, "LAK, whole hole": -0.67}, {"note": "Its form leaves a lasting rearrangement of the film."}, {"note": "Its form leaves a lasting rearrangement of the film. Its form lies over another that a wider search found at its site.", "r²SCAN, whole hole": -0.08, "r²SCAN, half a hole": -0.04, "LAK, whole hole": -0.08}]}, {"quantity": "the change from the perfect film in the mean energy of the most changed O within 4 Å at charge +2, in eV", "methods_and_checks": ["Plane-wave PAW DFT in VASP 6.6.1, with the potentials In_d, Ga_d_GW, Zn, O and H, at 450 eV, in a periodic amorphous cell of about 72 metal atoms, made self-consistent at the one k-point (¼, ¼, ¼). Each run begins with a rough one in PBEsol, which in a charged cell gives a BRMIX warning, as it starts from neutral atoms. Every run is a single point at a structure that r²SCAN relaxed in our DFT code, in a cell that a learned potential had quenched. A defect's structure is a minimum from a search about one site. It needn't be the lowest there, nor its charge the stable one. The cell has one defect for about 100 O, and a uniform background cancels any charge. Its O are matched to the perfect film's by the least movement, which also names any vacant site, and a distance from the defect is from the nearest of that site and its H. The O K edge is the absorption of X-rays by one O's 1s electron, in the dipole approximation, as the mean of three polarisations. The cell is made self-consistent, without spin, with a whole 1s electron or half of one taken from that O and from the cell, in the meta-GGA r²SCAN or LAK. With that density held, the empty levels are found at four special k-points. A line's energy is its level, plus the cost in total energy of the whole hole in the same functional, plus one constant for each method, which puts crystalline ZnO's highest peak at 537.6 eV, the median of seven published spectra, which span 1.1 eV. Lines are Gaussians, 1 eV wide at half height, and there are no vibrations or excitations of a second electron. Everything is for 528 to 548 eV. The edge is where the cross-section first reaches 0.25 Mb, the mean energy is weighted by it, and a peak is a maximum that stands out by 3% of the highest. An initial-state shift is the depth of r²SCAN's 1s level with no hole, less the mean in the perfect cell. For that, the levels of the half of the atoms that lie furthest from the defect are aligned with the perfect cell's. The O is the hydroxyl's, or at a vacancy the one within 4 Å whose level the vacancy changes most, up or down. It's compared with the O at the same site of the perfect film. A film's spectrum would be the mean over all its O. The initial-state shifts aren't corrected for the charged defect's periodic images or background. In, Ga and Zn count as bonded to O within 2.65, 2.35 and 2.5 Å, and to H within 2.45, 2.2 and 2.25, and H to O within 1.3. At three sites in r²SCAN with a whole hole, a 3×3×3 mesh in place of the four k-points changed the cross-section by 1% on average, and moved the edge and peaks by at most 0.1 eV, though a faint peak can come or go. No larger cell was tried, and no second code has repeated a spectrum. Six measured peaks of crystalline β-Ga₂O₃, In₂O₃ and Mg(OH)₂ were compared with our nearest ones. On the scale that we had fixed beforehand, from the highest peaks of ZnO and MgO, r²SCAN's with a whole hole were 1.0 eV off on average, or 30% of the peaks' spacing, which misses our bar of 15%. That matched different peaks of MgO, so after seeing the spectra we set the scale here on ZnO alone. On it the miss is 0.5 eV (15%) with a whole hole in either functional, which is no fresh test. Half a hole does as well on the oxides, but gives no separate first peak in the hydroxide. The heights weren't checked, and we found no measured spectrum of a film like these or of a defect."], "members": [{"note": "Its form leaves a lasting rearrangement of the film.", "r²SCAN, whole hole": 0.59, "r²SCAN, half a hole": 0.62, "LAK, whole hole": 0.59}, {"member": "cell 1, site 118, O 114 (Ga2Zn)", "r²SCAN, whole hole": -0.09, "r²SCAN, half a hole": -0.12, "LAK, whole hole": -0.11}, {"r²SCAN, whole hole": -0.01, "r²SCAN, half a hole": -0.08, "LAK, whole hole": -0.02}, {"member": "cell 1, site 151, O 107 (Ga3)", "note": "Its form leaves a lasting rearrangement of the film.", "r²SCAN, whole hole": -0.23, "r²SCAN, half a hole": -0.3, "LAK, whole hole": -0.27}, {"member": "cell 2, site 102, O 130 (Ga3Zn)", "note": "Its form leaves a lasting rearrangement of the film.", "r²SCAN, whole hole": -0.54, "r²SCAN, half a hole": -0.59, "LAK, whole hole": -0.56}, {"member": "cell 2, site 155, O 114 (Ga2Zn2)", "r²SCAN, whole hole": -0.08, "r²SCAN, half a hole": -0.04, "LAK, whole hole": -0.08}, {"member": "cell 2, site 98, O 85 (GaZn2)", "note": "Its form leaves a lasting rearrangement of the film.", "r²SCAN, whole hole": -0.02, "r²SCAN, half a hole": -0.11, "LAK, whole hole": -0.07}, {"r²SCAN, whole hole": 0.08, "r²SCAN, half a hole": 0.0, "LAK, whole hole": 0.02}, {"member": "cell 3, site 78, O 93 (Ga2Zn)", "r²SCAN, whole hole": 0.43, "r²SCAN, half a hole": 0.5, "LAK, whole hole": 0.41}, {"member": "cell 3, site 80, O 102 (GaZn2)", "r²SCAN, whole hole": 0.05, "r²SCAN, half a hole": -0.04, "LAK, whole hole": 0.02}, {"member": "cell 3, site 89, O 153 (Zn4)", "r²SCAN, whole hole": -0.06, "r²SCAN, half a hole": -0.11, "LAK, whole hole": -0.07}, {"member": "cell 4, site 106, O 97 (Ga3Zn)", "note": "Its form leaves a lasting rearrangement of the film. Its form lies over another that a wider search found at its site.", "r²SCAN, half a hole": -0.2, "LAK, whole hole": -0.2}, {"member": "cell 4, site 106, from a later search, O 93 (Ga2Zn2)", "note": "Its form leaves a lasting rearrangement of the film.", "r²SCAN, whole hole": -0.14, "r²SCAN, half a hole": -0.08, "LAK, whole hole": -0.13}, {"member": "cell 4, site 148, O 88 (Ga2Zn)", "note": "Its form leaves a lasting rearrangement of the film.", "r²SCAN, half a hole": -0.25, "LAK, whole hole": -0.23}, {"member": "cell 4, site 72, O 92 (Ga2Zn)", "note": "Its form leaves a lasting rearrangement of the film.", "r²SCAN, whole hole": 0.04, "r²SCAN, half a hole": 0.06, "LAK, whole hole": -0.02}, {"note": "Its form leaves a lasting rearrangement of the film.", "r²SCAN, whole hole": -0.28, "r²SCAN, half a hole": -0.42}, {"member": "cell 5, site 101, O 93 (GaZn3)", "note": "Its form leaves a lasting rearrangement of the film.", "r²SCAN, whole hole": 0.05, "r²SCAN, half a hole": 0.25, "LAK, whole hole": 0.05}, {"member": "cell 5, site 148, O 139 (Ga3Zn)", "note": "Its form leaves a lasting rearrangement of the film.", "r²SCAN, whole hole": 0.52, "r²SCAN, half a hole": 0.52, "LAK, whole hole": 0.53}, {"member": "cell 5, site 79, O 83 (GaZn2)", "note": "Its form leaves a lasting rearrangement of the film. Its form lies over another that a wider search found at its site.", "r²SCAN, whole hole": 0.12, "r²SCAN, half a hole": 0.05, "LAK, whole hole": 0.07}, {"member": "cell 5, site 79, from a later search, O 76 (GaZn2)", "note": "Its form leaves a lasting rearrangement of the film.", "r²SCAN, whole hole": 0.13, "r²SCAN, half a hole": 0.09, "LAK, whole hole": 0.1}, {"member": "cell 5, site 85, O 143 (Ga3)", "note": "Its form leaves a lasting rearrangement of the film.", "r²SCAN, whole hole": -0.42, "LAK, whole hole": -0.43}, {"member": "cell 6, site 107, O 138 (Ga3Zn)", "note": "Its form lies over another that a wider search found at its site.", "r²SCAN, whole hole": 0.01, "r²SCAN, half a hole": 0.1, "LAK, whole hole": 0.01}, {"member": "cell 6, site 135, O 116 (Ga2Zn)", "r²SCAN, whole hole": 0.11, "r²SCAN, half a hole": 0.04, "LAK, whole hole": 0.09}, {"member": "cell 6, site 87, O 86 (Zn4)", "r²SCAN, whole hole": -0.06, "r²SCAN, half a hole": -0.07, "LAK, whole hole": -0.08}, {"member": "cell 6, site 89, O 147 (Ga2Zn)", "note": "Its form leaves a lasting rearrangement of the film. Its form lies over another that a wider search found at its site.", "r²SCAN, whole hole": -0.29, "r²SCAN, half a hole": -0.44}, {"member": "cell 6, site 89, from a later search, O 129 (Ga3Zn)", "r²SCAN, whole hole": -0.45, "r²SCAN, half a hole": -0.48, "LAK, whole hole": -0.41}, {"member": "cell 7, site 116, O 97 (Ga3)", "r²SCAN, whole hole": -0.01, "r²SCAN, half a hole": -0.08, "LAK, whole hole": -0.04}, {"member": "cell 7, site 150, O 147 (GaZn3)", "r²SCAN, whole hole": 0.12, "r²SCAN, half a hole": 0.05, "LAK, whole hole": 0.1}, {"member": "cell 7, site 82, O 150 (Ga2Zn)", "note": "Its form lies over another that a wider search found at its site.", "LAK, whole hole": -0.37}, {"member": "cell 7, site 87, O 139 (GaZn2)", "note": "Its form leaves a lasting rearrangement of the film. Its form lies over another that a wider search found at its site.", "r²SCAN, whole hole": 0.03, "r²SCAN, half a hole": 0.05, "LAK, whole hole": -0.02}, {"member": "cell 7, site 87, from a later search, O 104 (Ga3)", "note": "Its form leaves a lasting rearrangement of the film. Its form lies over another that a wider search found at its site.", "r²SCAN, whole hole": 0.04, "r²SCAN, half a hole": 0.08, "LAK, whole hole": -0.01}, {"member": "cell 8, site 138, O 120 (GaZn2)", "r²SCAN, whole hole": 0.25, "r²SCAN, half a hole": 0.26, "LAK, whole hole": 0.23}, {"member": "cell 8, site 152, O 143 (GaZn2)", "r²SCAN, whole hole": -0.26, "r²SCAN, half a hole": -0.25, "LAK, whole hole": -0.28}, {"note": "Its form leaves a lasting rearrangement of the film."}, {"note": "Its form leaves a lasting rearrangement of the film. Its form lies over another that a wider search found at its site."}]}]}